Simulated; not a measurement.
{"formula": "CuMgRhO4", "space_group": "Imma", "property": "magnetic ground state among collinear orders", "method": {"name": "r²SCAN+U (U = 3 eV on Cu)", "program": "dft", "known_error": "It can choose the wrong order, or give one to a crystal that really has none, and on three antiferromagnets of divalent Cu in our tests, r²SCAN with a U made the strongest coupling 1.3 to 1.9 times the measured one. Its competing phases and elements may have used any of our builds. Put on one zero, their energies agreed within 0.13 meV per atom in nine of ten, but about one magnetic run in fifty ended in another state."}, "notes": ["The moments are spins alone, and a site's is that within a sphere whose radius is about 0.4 of its atom's shortest bond. That holds only a third to three quarters of a 4d or 5d ion's spin.", "A label such as O1 counts that element's sites, in the structure's order.", "The polarisation is averaged over about 0.1 eV."], "caution": "Some of these results are doubtful; see the notes after them.", "values": {"magnetic_order": "ferrimagnetic", "kind_of_order_is_decided_in_this_method": true, "net_moment_μB_per_formula_unit": 0.0, "site_moments_μB": {"Cu": 0.64, "Rh": -0.44, "O1": 0.09, "O2": -0.13}, "spin_polarisation_at_fermi_level_percent": 100, "whole_band_gap_of_the_insulating_spin_eV": 1.68, "list_of_orders": [{"order": "the ground state's order (spins opposed in none of the Cu–Cu pairs at 2.88 Å, all of the Cu–Rh pairs at 3.05 Å and none of the Rh–Rh pairs at 5.30 Å)", "energy_meV_per_magnetic_atom": 0}, {"order": "spins opposed in none of the Cu–Cu pairs at 2.88 Å, half of the Cu–Rh pairs at 3.05 Å and all of the Rh–Rh pairs at 5.30 Å", "energy_meV_per_magnetic_atom": 8.4}, {"order": "spins opposed in all of the Cu–Cu pairs at 2.88 Å, half of the Cu–Rh pairs at 3.05 Å and none of the Rh–Rh pairs at 5.30 Å", "energy_meV_per_magnetic_atom": 11.7}]}, "structure": {"cell": {"a": 5.758, "b": 6.008, "c": 8.899}, "sites": [["Cu", "4c", 0.25, 0.25, 0.25], ["Mg", "4e", 0, 0.25, 0.6538], ["Rh", "4a", 0, 0, 0], ["O", "8h", 0, 0.031, 0.2261], ["O", "8i", 0.2236, 0.25, 0.977]], "relaxed_in": "r²SCAN+U (U = 3 eV on Cu)", "starting_structure": "a calculated one from the Alexandria database"}, "ground_state": {"method": "r²SCAN+U", "program": "dft", "energy_above_hull_meV_per_atom": 71}, "notes_on_the_results": {"notes": ["By their coarse meshes of k-points, the list's energies can be several meV off.", "Spins are parallel out to 3.00 Å, and opposed in all of the Cu–Rh pairs at 3.05 Å.", "This is the lowest state found from 12 collinear starts. The list's distances and energies, per Cu or Rh atom, are from rougher runs with fewer k-points, on the structure relaxed from parallel spins. Some spins of a parallel start turned over by themselves, so there is no relaxed parallel state to compare with. One of the rougher runs did end with its spins parallel (no moment on Rh), at +35 on the list's scale. The list leaves out further states, from +23 up.", "The electrons with a U may settle in several states, and this is the lowest that a search found in this cell.", "It is a half-metal, with its gap in the spin of the negative moments.", "The crystal comes out as a metal with its U, which suits insulators: a U favours moments, and an order of charges or orbitals that would open a gap can be missed.", "The ground state leaves out spin–orbit coupling, which is strong on Rh, and can change or remove the moments, and with them the order and any gap."]}}